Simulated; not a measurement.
{"formula": "SrCaMg2F8", "space_group": "I-4", "property": "self-trapping of a carrier as a small polaron", "of": {"carrier": "hole"}, "method": {"name": "r²SCAN supercell at one k-point, searched from several distortions in PBEsol, with the carrier's self-interaction avoided by taking its energy from an orbital of the distorted, neutral cell and its forces from a run with a twentieth of it, and corrected for the cell's size", "program": "VASP 6.6.1, with our DFT code for the permittivities, and pydefect 0.10.1 for the correction", "known_error": "In 34 cases in oxides and halides, of which only three were free holes, it agreed with measurement on whether a carrier traps itself."}, "notes": ["The remaining notes are on the crystal's structure and ground state.", "The gap of a halide in r²SCAN is typically 25 to 35% too narrow, by our tests."], "structure": {"cell": {"a": 5.33, "c": 11.206}, "sites": [["Sr", "2a", 0, 0, 0], ["Ca", "2c", 0, 0.5, 0.25], ["Mg", "2b", 0, 0, 0.5], ["Mg", "2d", 0, 0.5, 0.75], ["F", "8g", 0.165, 0.252, 0.4089], ["F", "8g", 0.1827, 0.749, 0.8346]], "relaxed_in": "r²SCAN", "starting_structure": "a calculated one from the Alexandria database"}, "values": {"trapping_energy_eV": null}, "ground_state": {"method": "r²SCAN", "program": "our DFT code", "energy_above_hull_meV_per_atom": 67, "magnetic_order": "none"}, "notes_on_the_results": {"notes": ["The supercell has 60 atoms, and its images lie 10.1 Å apart. In that cell, at one mean-value k-point, away from Γ, VASP relaxed four starting distortions with PBEsol, and then with r²SCAN the two lowest that stayed localised. In r²SCAN, at that k-point, the undistorted cell's highest filled orbital is 100% on F, counting only what lies within spheres about the atoms. The hole's level is the energy of the highest filled orbital of the distorted, neutral cell.", "Self-trapping energy: not settled, since from two starting structures the whole supercell rearranged, with its far atoms moving by 0.26 to 0.28 Å on average, so the crystal may be unstable, or too soft for a cell of this size.", "In the lowest state whose relaxation finished in r²SCAN, in which the whole supercell has rearranged, the hole traps itself and gains 2.55 eV over a free one at the valence-band top, and its level lies 5.62 eV above that edge. These numbers, and the structure below, are only for information and may be wrong.", "The carrier is shared by two F, which close from 2.70 to 1.98 Å and hold 62% and 35% of its orbital.", "These energies already include pydefect's correction for the cell's small size, mostly for the ions' polarisation beyond it. It lowers the hole's energy by 0.90 eV and deepens its level by 1.78 eV, but those parts depend on the supercell. The correction uses a high-frequency permittivity of 2.1, and a static permittivity of 10.6 to 13.9 by axis. The distortion reaches right across the cell, whose far atoms move by 0.25 Å, so a larger cell might change the energy by more than usual."]}, "run_times": {"this_property": ["Our DFT code, r²SCAN single point (12 atoms, 75 k-points): 9 s on 4 vCPUs (Intel Xeon).", "Our DFT code, r²SCAN DFPT Γ-point phonons, permittivity and Born charges with their ground state (12 atoms, 75 k-points, further k-points of its own for the field's response): 37 s on 16 vCPUs (Intel Xeon).", "pydefect, finite-size charge corrections, 6 runs: 2 to 3 s each on 4 vCPUs (AMD EPYC), summing to 14 s."]}}